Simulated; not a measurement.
{"formula": "HfTiPd14", "space_group": "P4/mmm", "property": "optical response and colour of a metal", "method": {"name": "r²SCAN", "program": "dft", "known_error": "In our tests on 21 metals, its reflectance near 633 nm missed the measured one by 4 percentage points in the median, but by 19 to 28 in copper, TiN and AuAl₂, and in an earlier test by 38 in VN."}, "notes": ["The spectrum is that of independent particles, without local fields or spin–orbit coupling. The free electrons' damping isn't calculated, but taken as 0.1 eV. The transitions between bands are smeared by 0.1 eV, and their lifetimes, which would smooth peaks and dips, are left out.", "A reflectance is a flat surface's at normal incidence, and the colour is that of its mirror reflection in daylight. They and ε are means over polarisations. The film is free-standing and has that mean ε, and the sunlight is AM1.5G. The sphere is far smaller than the wavelength, and a value for a range is a mean over photon energy.", "The lowest plasmon is taken as the first energy at which ε₁ rises through zero with an ε₂ under 2, or under 5 if that zero is sharp. The strongest peak of energy loss can lie far higher. Over 8 eV ε₁ often grazes zero, so the plasmon can be many eV wide, and another zero could have counted. Its energy hasn't been tested against measurement."], "structure": {"cell": {"a": 5.563, "c": 7.835}, "sites": [["Hf", "1a", 0, 0, 0], ["Ti", "1c", 0.5, 0.5, 0], ["Pd", "1b", 0, 0, 0.5], ["Pd", "1d", 0.5, 0.5, 0.5], ["Pd", "2e", 0, 0.5, 0.5], ["Pd", "2f", 0, 0.5, 0], ["Pd", "8r", 0.2523, 0.2523, 0.2449]], "relaxed_in": "r²SCAN", "starting_structure": "a calculated one from the Alexandria database"}, "values": {"unscreened_plasma_energy_of_free_electrons_eV": 4.1, "least_unscreened_plasma_energy_over_polarisations_eV": 3.62, "polarisation_of_plasmon_and_onset": "across c", "lowest_plasmon_eV": 8.47, "interband_onset_eV": null, "reflectance_percent": {"450 nm": 58, "550 nm": 62, "633 nm": 62, "650 nm": 63}, "permittivity_at_633_nm": {"ε1": -5.4, "ε2": 27}, "interband_ε2": {"0.5 eV": 88, "0.75 eV": 47, "1 eV": 36, "1.25 eV": 29, "1.5 eV": 36, "2 eV": 26, "3 eV": 17, "5 eV": 6.1}, "plasmonic_quality_−ε1/ε2_at_633_nm": 0.2, "colour_CIELAB": {"L*": 83, "a*": -1, "b*": 3, "C*": 3}, "sunlight_absorbed_by_an_opaque_piece_percent": 36, "daylight_through_a_10_nm_film_percent": 17, "width_of_hyperbolic_range_eV": 0.0, "absorption_of_a_small_sphere_in_water_um2_per_um3": {"400 to 700 nm": 13, "700 to 1350 nm": 4.2}, "mean_interband_ε2_from_800_to_2500_nm": 42}, "ground_state": {"method": "r²SCAN", "program": "dft", "energy_above_hull_meV_per_atom": 33, "magnetic_order": "none"}, "notes_on_the_results": {"notes": ["The free electrons' plasma energy is 4.10 eV (4.3 across c and 3.6 along c). The plasmon is given for light polarised across c, where the crystal conducts best. With the transitions between bands, the lowest plasmon lies at 8.47 eV, where that polarisation's ε₁ rises through zero and ε₂, with the free electrons' part, is 1.6.", "For light polarised across c, the ε₂ of the transitions between bands is already over 1 at 0.3 eV, the lowest energy that is looked at, so no onset is given. A clear window, in which it stays under 1 just above the plasmon, is looked for only where the plasmon lies under 5 eV.", "The absorption of a small sphere of it in water has no strong, clear peak between 0.5 and 5 eV, but rises to 89 μm² per μm³ by 5 eV. The sphere's plasmon needs ε₁ near −3.5 and a small ε₂.", "From 1.13 eV to 1.61 eV, ε₁ is negative for one polarisation and positive for another. But to count as hyperbolic it has to be larger in size than ε₂ in both, and no such range is 0.05 eV wide. Within that stretch it comes nearest at 1.26 eV, where ε is −5.2 + 28i across c and 6.2 + 33i along c."]}, "run_times": {"this_property": ["r²SCAN single point with independent-particle optics (16 atoms, 256 k-points, 301 bands, k·p interpolation between the k-points): 5.5 min on 4 vCPUs (AMD EPYC)."]}}